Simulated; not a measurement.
{"formula": "Cs5Nb2S4Br9", "space_group": "Immm", "property": "electric field gradients and quadrupole couplings", "method": {"name": "r²SCAN+rVV10", "program": "dft", "known_error": "In our tests on 74 crystals, 83 quadrupole couplings of various elements lay typically 10% from the measured ones, and within 25% four times in five, though small ones can be far off."}, "notes": ["The gradients are for atoms at rest. Vzz is the tensor's principal value of largest size. A coupling is the size of eQVzz/h, for the isotope's tabulated quadrupole moment Q (Stone, IAEA, INDC(NDS)-0833, 2021). A site's number counts its element's sites in the structure's order.", "The remaining notes are on the crystal's structure and ground state.", "The gap in r²SCAN+rVV10 is typically 20 to 30% too narrow, by our tests."], "values": {"sites": {"Cs1": {"Vzz_1e21_V_per_m2": -6.58, "asymmetry": 0.37, "isotope": "133Cs", "quadrupole_coupling_size_MHz": 0.546, "highest_NQR_line_MHz": 0.115}, "Cs2": {"Vzz_1e21_V_per_m2": -3.33, "asymmetry": 0.41, "isotope": "133Cs", "quadrupole_coupling_size_MHz": 0.276, "highest_NQR_line_MHz": 0.058}, "Nb": {"Vzz_1e21_V_per_m2": 11.0, "asymmetry": 0.21, "isotope": "93Nb", "quadrupole_coupling_size_MHz": 85.1, "highest_NQR_line_MHz": 14.1}, "S": {"Vzz_1e21_V_per_m2": 18.4, "asymmetry": 0.21, "isotope": "33S", "quadrupole_coupling_size_MHz": 30.9, "highest_NQR_line_MHz": 15.6}, "Br1": {"Vzz_1e21_V_per_m2": -1.27, "asymmetry": 0.63, "Vzz_axis": "along c", "isotope": "79Br", "quadrupole_coupling_size_MHz": 9.51, "highest_NQR_line_MHz": 5.06}, "Br2": {"Vzz_1e21_V_per_m2": 26.6, "asymmetry": 0.05, "Vzz_axis": "towards a neighbouring Nb", "isotope": "79Br", "quadrupole_coupling_size_MHz": 198, "highest_NQR_line_MHz": 99.1}, "Br3": {"Vzz_1e21_V_per_m2": 22.7, "asymmetry": 0.14, "Vzz_axis": "towards a neighbouring Nb", "isotope": "79Br", "quadrupole_coupling_size_MHz": 170, "highest_NQR_line_MHz": 85.2}}}, "structure": {"cell": {"a": 7.421, "b": 10.999, "c": 16.465}, "sites": [["Cs", "2a", 0, 0, 0], ["Cs", "8l", 0, 0.2754, 0.3409], ["Nb", "4j", 0.5, 0, 0.4122], ["S", "8n", 0.2389, 0.4085, 0], ["Br", "2b", 0, 0.5, 0.5], ["Br", "8l", 0, 0.2525, 0.1282], ["Br", "8m", 0.2547, 0, 0.2914]], "relaxed_in": "r²SCAN+rVV10", "starting_structure": "a calculated one from the Materials Project"}, "ground_state": {"method": "r²SCAN+rVV10", "program": "dft", "energy_above_hull_meV_per_atom": 0, "magnetic_order": "none"}, "notes_on_the_results": {"notes": ["By Löwdin's projections, Br1's p orbital along the axis of Vzz holds 1.82 electrons, and the two across it 1.82 each on average; Br2's p orbital along the axis of Vzz holds 1.65 electrons, and the two across it 1.85 each on average; Br3's p orbital along the axis of Vzz holds 1.68 electrons, and the two across it 1.85 each on average. These counts move charge from anions to cations, so they compare only between sites with like neighbours, and to about 0.03 electron. In our tests such counts followed large changes of a gradient, but not always those of about 10%."]}, "run_times": {"this_property": ["r²SCAN+rVV10 single point with electric field gradients (20 atoms, 72 k-points): 13 s on 16 vCPUs (AMD EPYC).", "r²SCAN+rVV10 single point (20 atoms, 72 k-points): 21 s on 16 vCPUs (AMD EPYC).", "Together these used 9.1 vCPU-minutes."]}}